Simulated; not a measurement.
{"formula": "Bi3InTe4", "space_group": "Pm", "property": "electric field gradients and quadrupole couplings", "method": {"name": "r²SCAN+rVV10", "program": "dft", "known_error": "In our tests on 74 crystals, 83 quadrupole couplings of various elements lay typically 10% from the measured ones, and within 25% four times in five, though small ones can be far off."}, "notes": ["The gradients are for atoms at rest. Vzz is the tensor's principal value of largest size. A coupling is the size of eQVzz/h, for the isotope's tabulated quadrupole moment Q (Stone, IAEA, INDC(NDS)-0833, 2021, and for Bi arXiv:2503.19488). A site's number counts its element's sites in the structure's order. The gradients are calculated with harder PAW data than usual, which can change the gradients at elements other than Bi by about a tenth.", "Spin–orbit coupling is left out, which can move the gradients at and beside Bi, In and Te. In our tests it moved some heavy elements' by next to nothing, and Bi's in Bi₂Se₃ by over half."], "caution": "Some of these results are doubtful; see the notes after them.", "values": {"sites": {"Bi1": {"Vzz_1e21_V_per_m2": 2.57, "asymmetry": 0.2, "Vzz_axis": "at 48° to its shortest bond (to Te)", "isotope": "209Bi", "quadrupole_coupling_size_MHz": 26.3, "highest_NQR_line_MHz": 4.36}, "Bi2": {"Vzz_1e21_V_per_m2": 6.97, "asymmetry": 0.02, "Vzz_axis": "along c", "isotope": "209Bi", "quadrupole_coupling_size_MHz": 71.1, "highest_NQR_line_MHz": 11.9}, "Bi3": {"Vzz_1e21_V_per_m2": 6.38, "asymmetry": 0.04, "Vzz_axis": "along c", "isotope": "209Bi", "quadrupole_coupling_size_MHz": 65.1, "highest_NQR_line_MHz": 10.9}, "Bi4": {"Vzz_1e21_V_per_m2": 6.13, "asymmetry": 0.16, "Vzz_axis": "at 59° to its shortest bond (to Te)", "isotope": "209Bi", "quadrupole_coupling_size_MHz": 62.6, "highest_NQR_line_MHz": 10.4}, "Bi5": {"Vzz_1e21_V_per_m2": -2.41, "asymmetry": 0.87, "Vzz_axis": "towards a neighbouring Te", "isotope": "209Bi", "quadrupole_coupling_size_MHz": 24.6, "highest_NQR_line_MHz": 3.84}, "Bi6": {"Vzz_1e21_V_per_m2": 2.35, "asymmetry": 0.1, "Vzz_axis": "along c", "isotope": "209Bi", "quadrupole_coupling_size_MHz": 24.0, "highest_NQR_line_MHz": 4.0}, "Bi7": {"Vzz_1e21_V_per_m2": 6.31, "asymmetry": 0.05, "Vzz_axis": "along c", "isotope": "209Bi", "quadrupole_coupling_size_MHz": 64.4, "highest_NQR_line_MHz": 10.7}, "Bi8": {"Vzz_1e21_V_per_m2": 6.3, "asymmetry": 0.11, "Vzz_axis": "along c", "isotope": "209Bi", "quadrupole_coupling_size_MHz": 64.3, "highest_NQR_line_MHz": 10.7}, "Bi9": {"Vzz_1e21_V_per_m2": 2.94, "asymmetry": 0.09, "Vzz_axis": "at 60° to its shortest bond (to Te)", "isotope": "209Bi", "quadrupole_coupling_size_MHz": 30.0, "highest_NQR_line_MHz": 5.0}, "In1": {"Vzz_1e21_V_per_m2": 6.41, "asymmetry": 0.0, "isotope": "115In", "quadrupole_coupling_size_MHz": 120, "highest_NQR_line_MHz": 19.9}, "In2": {"Vzz_1e21_V_per_m2": 4.04, "asymmetry": 0.51, "isotope": "115In", "quadrupole_coupling_size_MHz": 75.4, "highest_NQR_line_MHz": 12.3}, "In3": {"Vzz_1e21_V_per_m2": 6.34, "asymmetry": 0.06, "isotope": "115In", "quadrupole_coupling_size_MHz": 118, "highest_NQR_line_MHz": 19.7}, "Te1": {"Vzz_1e21_V_per_m2": -12.1, "asymmetry": 0.02}, "Te2": {"Vzz_1e21_V_per_m2": -6.59, "asymmetry": 0.7}, "Te3": {"Vzz_1e21_V_per_m2": -11.9, "asymmetry": 0.8}, "Te4": {"Vzz_1e21_V_per_m2": 2.09, "asymmetry": 0.35}, "Te5": {"Vzz_1e21_V_per_m2": -3.37, "asymmetry": 0.67}, "Te6": {"Vzz_1e21_V_per_m2": 1.63, "asymmetry": 0.01}, "Te7": {"Vzz_1e21_V_per_m2": 2.17, "asymmetry": 0.05}, "Te8": {"Vzz_1e21_V_per_m2": 1.5, "asymmetry": 0.5}, "Te9": {"Vzz_1e21_V_per_m2": 7.91, "asymmetry": 0.41}, "Te10": {"Vzz_1e21_V_per_m2": -12.3, "asymmetry": 0.04}, "Te11": {"Vzz_1e21_V_per_m2": 2.35, "asymmetry": 0.13}, "Te12": {"Vzz_1e21_V_per_m2": -10.3, "asymmetry": 0.34}}}, "structure": {"cell": {"a": 7.566, "b": 4.363, "c": 24.623, "beta": 90.15}, "sites": [["Bi", "1a", 0, 0, 0], ["Bi", "1a", 0.0017, 0, 0.2474], ["Bi", "1a", 0.3346, 0, 0.1795], ["Bi", "1a", 0.3333, 0, 0.4266], ["Bi", "1a", 0.6667, 0, 0.5911], ["Bi", "1b", 0.5005, 0.5, 0.0001], ["Bi", "1b", 0.5023, 0.5, 0.2476], ["Bi", "1b", 0.8346, 0.5, 0.1792], ["Bi", "1b", 0.8347, 0.5, 0.4278], ["In", "1a", 0.6661, 0, 0.8385], ["In", "1b", 0.1664, 0.5, 0.5907], ["In", "1b", 0.1673, 0.5, 0.839], ["Te", "1a", -0.0005, 0, 0.781], ["Te", "1a", 0.0123, 0, 0.5108], ["Te", "1a", 0.3258, 0, 0.6532], ["Te", "1a", 0.3332, 0, 0.9175], ["Te", "1a", 0.6697, 0, 0.3566], ["Te", "1a", 0.6679, 0, 0.071], ["Te", "1b", 0.1657, 0.5, 0.3553], ["Te", "1b", 0.167, 0.5, 0.0709], ["Te", "1b", 0.4929, 0.5, 0.5081], ["Te", "1b", 0.4991, 0.5, 0.7801], ["Te", "1b", 0.8317, 0.5, 0.9175], ["Te", "1b", 0.8424, 0.5, 0.6573]], "relaxed_in": "r²SCAN+rVV10", "starting_structure": "a calculated one from the Materials Project"}, "ground_state": {"method": "r²SCAN+rVV10", "program": "dft", "energy_above_hull_meV_per_atom": 29, "magnetic_order": "none"}, "notes_on_the_results": {"notes": ["At Bi1, a coarser mesh of k-points changes the gradient by 7%.", "At Bi2, a coarser mesh of k-points changes the gradient by 8%.", "At Bi3, a coarser mesh of k-points changes the gradient by 5%.", "At Bi6, a coarser mesh of k-points changes the gradient by 10%.", "At Bi7, a coarser mesh of k-points changes the gradient by 5%.", "At Bi8, a coarser mesh of k-points changes the gradient by 6%.", "At Bi9, a coarser mesh of k-points changes the gradient by 10%.", "By Löwdin's projections, Bi2's p orbital along the axis of Vzz holds 1.04 electrons, and the two across it 1.02 each on average; Bi3's p orbital along the axis of Vzz holds 1.04 electrons, and the two across it 1.02 each on average; Bi7's p orbital along the axis of Vzz holds 1.04 electrons, and the two across it 1.02 each on average. These counts move charge from anions to cations, so they compare only between sites with like neighbours, and to about 0.03 electron. In our tests an imbalance of under 0.2 electron followed the gradient poorly.", "At In1, In2, In3, Te1, Te2, Te3, Te4, Te5, Te6, Te7, Te8, Te9, Te10, Te11 and Te12, a coarser mesh of k-points may change the gradient by up to a quarter, or by 0.04 × 10²¹ V/m² where it is small.", "Where the asymmetry is near 1, Vzz's sign and axis say little."]}, "run_times": {"this_property": ["r²SCAN+rVV10 single point with electric field gradients, 2 runs (24 atoms, 800 eV cutoff): 4.5 min (120 k-points) and 11 min (224 k-points) on 16 vCPUs (AMD EPYC).", "r²SCAN+rVV10 single point (24 atoms, 120 k-points): 2.0 min on 16 vCPUs (AMD EPYC).", "Together these used 4.7 vCPU-hours."]}}